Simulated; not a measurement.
{"material": "perovskite BiAlO₃, stress-free", "wanted": "its permittivity, soft modes and gap, as a capacitor's dielectric", "series": ["perovskite AAlO₃, stress-free: A changes", "perovskite BiMO₃, stress-free: M changes"], "method": "Plane-wave PAW DFT in VASP 6.6.1 (a patched build, r10), at 0 K and without spin, in a neutral periodic cell, Bi₄Al₄O₁₂. It has a cutoff of 600 eV, mostly the GW potentials, a correction for Pulay stress, and 16 k-points, moved a quarter of a step off Γ. The learned potential PET-MAD searched for distortions from 34 shaken starts, and PBEsol relaxed its lowest minimum. Each functional relaxed the atoms and the lattice itself, and went on downhill wherever a vibration at Γ was unstable, alone or with a strain, whose stiffness was taken from the learned potential. So only distortions with this cell's period were tried. Force constants are by central differences: along all 57 directions in PBEsol, and along the soft and polar ones (9 in r²SCAN+rVV10 and 8 in the LDA) in the others, with PBEsol's between the rest. Optical permittivities and Born charges are by perturbation theory, which VASP doesn't have for meta-GGAs. So each permittivity that is labelled r²SCAN+rVV10 has that functional's structure and forces, but PBEsol's optical part and Born charges on that structure. For fields of 1 MV/cm, the atoms are relaxed at fixed strain under the field's forces on their zero-field Born charges, with the symmetry that the field leaves. Gaps are on a finer mesh through Γ. A hybrid's is for the r²SCAN+rVV10 structure, as PBEsol's gap there plus the hybrid's change from it on a coarse mesh. The dielectric-dependent hybrid is PBE0 with its share of exact exchange set to 1 over PBEsol's mean optical permittivity there.", "definitions": "Permittivities are relative and at fixed strain, for one domain with classical ions at 0 K, and have no part from moving walls, hopping defects or carriers. a, b and c are the conventional axes of the ideal perovskite structure, as this cell deforms them. Where it shears them, values along a, b and c are along the three perpendicular directions that lie nearest to them. A mean is a third of the trace. A numerical range is for every force constant being 0.1 eV/Å² stiffer or softer, and a permittivity is given as over a value where a direction that carries a dipole is too flat to resolve. The permittivity between two fields is the change in electric displacement over the change in field, each applied to the relaxed cell. An axis's soft mode is the lowest transverse vibration that gives at least a tenth of the ions' permittivity along it, or else the one that gives most. Where several give about a tenth, a slight change in the forces can change which that is. A negative frequency is an imaginary one. A polar distortion is one that allows a polarisation which the ions on their ideal sites wouldn't, and may be only a dopant's off-centring. Shifts are from the nearest ideal sites, less the anions' mean shift. Their polarisation has no part from the electrons, and includes that of the atoms that move around a dopant or vacancy, which isn't ferroelectricity. Space groups hold within 0.012 Å, and coordinations are Hoppe's effective ones. A cell's framework is the bonds of the cations on Al's sites, up to 1.3 times each one's mean length. The cell counts as its phase while it keeps most of the ideal framework's bonds, gains few others, and keeps roughly its shape, so it may be tilted, distorted, or rebuilt around a dopant.", "known_errors": ["Against measurements, where the first method is judged by marks that were set beforehand. In these checks alone, a cell with any polar distortion counts as having a 1/ε of 0, since none of the measured crystals is ferroelectric.", "1/ε of zirconates, hafnates, scandates and like perovskites at room temperature, in r²SCAN+rVV10, PBEsol and the LDA: 22 values are off by a mean 10%, 13% and 11%, or with signs −2.5%, −8% and −2.3% (mark 20%). That passes.", "1/ε between undoped oxides or their axes, in r²SCAN+rVV10, PBEsol and the LDA: 20 changes are off by 23%, 24% and 26% of their mean size (mark 50%); the sign is right in 20, 20 and 20 of 20 (mark 80%). That passes. Scored again afterwards, with each polar cell's own permittivity: 20 changes are off by 24%, 26% and 26% of their mean size; the sign is right in 20, 19 and 20 of 20.", "The permittivity in a field has no check against measurements for such oxides.", "Undoped oxides' soft modes at room temperature, in r²SCAN+rVV10, PBEsol and the LDA: 11 values are off by a mean 17%, 27% and 15%, or with signs −14%, −27% and −9% (mark 15%). That misses.", "Undoped oxides' lattice constants at room temperature, in r²SCAN+rVV10, PBEsol and the LDA: 12 values are off by a mean 0.2%, 0.3% and 1.2%, or with signs −0.2%, −0.3% and −1.2% (mark 0.5%). That passes.", "Undoped oxides' optical permittivity, which for the first method is PBEsol's on its structure, in r²SCAN+rVV10, PBEsol and the LDA: 7 values are off by a mean 15%, 16% and 15%, or with signs 15%, 16% and 15% (mark 10%). That misses.", "Undoped oxides' gaps, mostly optical ones, in HSE06, the dielectric-dependent hybrid, r²SCAN+rVV10, PBEsol and the LDA: 18 values are off by a mean 8%, 6%, 29%, 42% and 40%, or with signs −2.6%, 3.0%, −29%, −42% and −40% (mark 10%); 11 changes are off by 38%, 20%, 38%, 48% and 43% of their mean size (mark 50%); the sign is right in 10, 11, 10, 9 and 10 of 11 (mark 80%). That passes.", "A ferroelectric cell's permittivity is that of one frozen domain. So a dopant or strain that makes it more polar can lower it here, and yet raise it at room temperature, by bringing the Curie point nearer. No such permittivity has a check against measurements.", "A finer k-mesh moved a soft mode's force constant by up to 0.1 eV/Å² in rutile, anatase and SrTiO₃, which is about 3% of a permittivity of 100, and 30% of one of 1,000. Equivalent axes can differ by as much. Four cases were repeated whole on finer meshes, which moved their gaps by under 1%.", "In the first 63 repeats in Quantum ESPRESSO, with other potentials, PBEsol's 1/ε differed by a median 3%. Soft crystals differed more: KTaO₃'s permittivity was about 330 here and 2,500 there, and BaO's 109 and 75.", "The learned potential slightly favours polar forms. Of the first 135 cells that were searched again from another seed, two ended lower, by 1 and 4 meV per formula unit. "], "doubts": ["Some of these results are doubtful; see the notes after them."], "static_permittivity_along_a_b_c": {"r²SCAN+rVV10": [53.8, 53.8, 53.8], "PBEsol": [53.8, 53.8, 53.8], "LDA": [54.6, 54.6, 54.6]}, "mean_static_permittivity": {"r²SCAN+rVV10": 53.8, "PBEsol": 53.8, "LDA": 54.6}, "principal_static_permittivities": {"r²SCAN+rVV10": [32.2, 64.6, 64.6], "PBEsol": [34.2, 63.6, 63.6], "LDA": [34.9, 64.4, 64.4]}, "optical_permittivity_along_a_b_c": {"PBEsol on the r²SCAN+rVV10 structure": [6.16, 6.16, 6.16], "PBEsol": [6.23, 6.23, 6.23], "LDA": [6.24, 6.24, 6.24]}, "along b (the most polarisable axis in PBEsol)": {"static_permittivity's_numerical_range": {"r²SCAN+rVV10": [52.0, 55.7], "PBEsol": [52.1, 55.6], "LDA": [52.9, 56.4]}, "permittivity_between_fields_of_±1_MV_per_cm": {"r²SCAN+rVV10": 54.7, "PBEsol": 54.5, "LDA": 55.5}, "polarisation_gained_in_each_field_uC_per_cm2": {"r²SCAN+rVV10": [4.29, 5.21], "PBEsol": [4.36, 5.11], "LDA": [4.47, 5.17]}, "energy_stored_in_each_field_J_per_cm3": {"r²SCAN+rVV10": [2.04, 2.75], "PBEsol": [2.12, 2.65], "LDA": [2.18, 2.66]}}, "soft_mode_along_a_b_c_per_cm": {"r²SCAN+rVV10": [80, 80, 80], "PBEsol": [82, 82, 82], "LDA": [86, 86, 86]}, "its_share_of_the_ions'_permittivity": {"r²SCAN+rVV10": [0.22, 0.22, 0.22], "PBEsol": [0.26, 0.26, 0.26], "LDA": [0.27, 0.27, 0.27]}, "the_cell's_lowest_and_highest_optical_vibration_per_cm": {"PBEsol": [57, 719]}, "gap_eV": {"r²SCAN+rVV10": 3.38, "PBEsol": 2.83, "LDA": 2.85, "HSE06": 4.03, "dielectric-dependent hybrid": 4.12}, "dielectric-dependent_hybrid's_share_of_exact_exchange": 0.162, "space_group": {"r²SCAN+rVV10": "R3c, with a polar distortion", "PBEsol": "R3c, with a polar distortion", "LDA": "R3c, with a polar distortion"}, "a_b_c_A": {"r²SCAN+rVV10": [3.8, 3.8, 3.8], "PBEsol": [3.805, 3.805, 3.805], "LDA": [3.77, 3.77, 3.77]}, "angles_deg": {"r²SCAN+rVV10": [90.4, 89.6, 90.4], "PBEsol": [90.4, 89.6, 90.4], "LDA": [90.3, 89.7, 90.3]}, "volume_per_formula_unit_A3": {"r²SCAN+rVV10": 54.87, "PBEsol": 55.08, "LDA": 53.59}, "mean_polar_shift_of_Al_along_a_b_c_A": {"r²SCAN+rVV10": [-0.087, 0.087, -0.087], "PBEsol": [-0.081, 0.081, -0.081], "LDA": [-0.077, 0.077, -0.077]}, "polarisation_of_the_ions'_shifts_by_formal_charges_uC_per_cm2": {"r²SCAN+rVV10": 53.8, "PBEsol": 50.2, "LDA": 48.3}, "mean_angle_at_the_anions_that_join_octahedra_deg": {"r²SCAN+rVV10": 164.3, "PBEsol": 163.0, "LDA": 163.2}, "what_explains_them_in_r²SCAN+rVV10": {"by_element": {"Bi": {"mean_bond_A": 2.425, "shortest_bond_A": 2.309, "coordination": 6.7, "largest_shift_A": 0.46, "mean_PBEsol_born_charge_along_a_b_c_e": [4.99, 4.99, 4.99]}, "Al": {"mean_bond_A": 1.911, "shortest_bond_A": 1.871, "coordination": 5.9, "largest_shift_A": 0.15, "mean_PBEsol_born_charge_along_a_b_c_e": [2.99, 2.99, 2.99]}, "O": {"largest_shift_A": 0.22, "mean_PBEsol_born_charge_along_a_b_c_e": [-2.66, -2.66, -2.66]}}, "framework's_bonds": {"ideal": 24, "lost": 0, "new": 0}, "valence_edge": {"over_the_mean_potential_at_the_oxygen_cores_eV": 122.36, "elements'_shares": {"O": 0.83, "Bi": 0.17}}, "conduction_edge": {"over_the_mean_potential_at_the_oxygen_cores_eV": 125.74, "elements'_shares": {"Bi": 0.69, "O": 0.31}}}, "r²SCAN+rVV10_structure": {"cell_A": [[3.786, 3.786, 0.0], [3.814, -3.814, 0.028], [-0.028, 0.028, -7.6]], "fractional_positions": {"Bi": "0.0000 0.9486 0.5257; 0.0000 0.9486 0.0257; 0.5000 0.4486 0.5257; 0.5000 0.4486 0.0257", "Al": "0.0000 0.4959 0.7521; 0.0000 0.4959 0.2521; 0.5000 0.9959 0.7521; 0.5000 0.9959 0.2521", "O": "0.9602 0.5239 0.4961; 0.0398 0.5239 0.9961; 0.2381 0.2459 0.7182; 0.5398 0.0239 0.4961; 0.2779 0.2858 0.2580; 0.4602 0.0239 0.9961; 0.2619 0.7459 0.7182; 0.2221 0.7858 0.2580; 0.7221 0.2858 0.7580; 0.7779 0.7858 0.7580; 0.7619 0.2459 0.2182; 0.7381 0.7459 0.2182"}}, "notes_on_the_results": {"doubts": ["In r²SCAN+rVV10, PBEsol and the LDA the cell is polar, so its permittivity may be a frozen ferroelectric's, and far from that at room temperature."]}, "run_times": ["a search with the learned potential PET-MAD, 4 runs (10 to 20 atoms): 39 to 142 s each on 16 vCPUs (AMD EPYC, Intel Xeon).", "PBEsol relaxation in VASP, 6 runs (20 atoms): 82 to 150 s each on 16 vCPUs (AMD EPYC, Intel Xeon).", "PBEsol forces on displaced atoms in VASP, 2 runs (20 atoms): 777 to 779 s each on 16 vCPUs (AMD EPYC).", "r²SCAN+rVV10 relaxation in VASP, 3 runs (20 atoms): 240 to 628 s each on 16 vCPUs (AMD EPYC, Intel Xeon).", "PBEsol permittivity and Born charges by perturbation theory in VASP, 2 runs (20 atoms): 567 to 573 s each on 16 vCPUs (AMD EPYC).", "r²SCAN+rVV10 forces on displaced atoms in VASP, 3 runs (20 atoms): 500 to 822 s each on 16 vCPUs (AMD EPYC).", "LDA relaxation in VASP, 3 runs (20 atoms): 86 to 109 s each on 16 vCPUs (AMD EPYC).", "LDA forces on displaced atoms in VASP, 2 runs (20 atoms): 110 to 726 s each on 16 vCPUs (AMD EPYC).", "r²SCAN+rVV10 relaxation under constant forces in VASP, 2 runs (20 atoms): 467 to 715 s each on 16 vCPUs (Intel Xeon).", "r²SCAN+rVV10 levels on a fine mesh in VASP (20 atoms): 226 s on 16 vCPUs (AMD EPYC).", "PBEsol relaxation under constant forces in VASP, 2 runs (20 atoms): 108 to 145 s each on 16 vCPUs (AMD EPYC, Intel Xeon).", "PBEsol levels on a fine mesh in VASP, 4 runs (20 atoms): 96 to 217 s each on 16 vCPUs (AMD EPYC).", "LDA permittivity and Born charges by perturbation theory in VASP (20 atoms): 560 s on 16 vCPUs (AMD EPYC).", "LDA relaxation under constant forces in VASP, 2 runs (20 atoms): 117 to 123 s each on 16 vCPUs (AMD EPYC).", "LDA levels on a fine mesh in VASP (20 atoms): 159 s on 16 vCPUs (AMD EPYC).", "HSE06 single point in VASP, 3 runs (20 atoms): 253 to 583 s each on 32 vCPUs (AMD EPYC, Intel Xeon).", "dielectric-dependent hybrid single point in VASP (20 atoms): 381 s on 32 vCPUs (AMD EPYC)."]}